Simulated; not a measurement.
{"formula": "NiS6F2", "space_group": "C2/m", "property": "surface energy and band edges", "of": {"face": "(1 1 -1)", "termination": "2 S, with F at 0.20 Å beneath it as cut"}, "method": {"name": "r²SCAN+rVV10 on a slab, with HSE06 for the band edges that are marked so", "program": "dft", "known_error": "In our tests on ten faces, ionisation energies were on average 0.4 eV off in HSE06 and 0.8 in r²SCAN, and up to 1.1 and 1.7 too low (MgO), and seven faces' affinities 0.3 and 0.4 eV off on average, and up to 0.9 and 1.2; the surface energy is untested."}, "notes": ["Layers, chains or molecules can stay where the learned potential left them, with forces under the limit, so the outer atoms' moves are unsure.", "The cut breaks no bond between nearest neighbours.", "The slab is bare and stoichiometric. A learned potential (PET-OMat) chose its cut and starting positions, from which r²SCAN+rVV10 relaxed it, with its middle held. A reconstruction may have been missed.", "The remaining notes are on the crystal's structure and ground state.", "The gap in r²SCAN+rVV10 is typically 20 to 30% too narrow, by our tests."], "caution": "Some of these results are doubtful; see the notes after them.", "values": {"surface_energy_J_per_m2": 0.17, "ionisation_energy_eV": 5.75, "electron_affinity_eV": 4.6, "ionisation_energy_hse06_eV": 6.28, "electron_affinity_hse06_eV": 3.68, "gap_at_face_eV": 1.16, "tensile_surface_stress_averaged_over_directions_N_per_m": 0.1, "outer_atoms_move_out_from_slab_middle_A": {"S": 0.03}}, "structure": {"cell": {"a": 7.801, "b": 11.214, "c": 4.044, "beta": 108.67}, "sites": [["Ni", "2a", 0, 0, 0], ["S", "4i", 0.2446, 0, 0.4552], ["S", "8j", 0.1214, 0.3534, 0.6883], ["F", "4g", 0, 0.1592, 0]], "relaxed_in": "r²SCAN+rVV10", "starting_structure": "a calculated one from the Open Quantum Materials Database", "slab": {"atoms": 45, "thickness_A": 18.7, "surface_cell": {"a": 6.83, "b": 7.27, "gamma": 115.4}}}, "ground_state": {"method": "r²SCAN+rVV10", "program": "dft", "energy_above_hull_meV_per_atom": 211, "magnetic_order": "none"}, "notes_on_the_results": {"notes": ["The band edges in HSE06 rest on its gap for the crystal, of 2.60 eV. If this gap lies between the filled and the empty d levels of Ni, HSE06 may overstate it, since in pyrite it sets such levels over 1 eV farther apart than GW does (Zhang and Jiang, 2021, Front. Chem. 9, 747972).", "The remaining notes are on the crystal's structure and ground state.", "The crystal's relaxation began in space group P-1 with 9 atoms in the primitive cell, and ended within 0.03 Å of the higher symmetry of space group C2/m."]}, "run_times": {"this_property": ["The learned potential PET-OMat, first guess at the structure, which DFT may not use (9 atoms): 12 s on 4 vCPUs (AMD EPYC).", "The learned potential PET-OMat, screening and relaxations of candidate slabs, 3 runs (at most 128 atoms): from 47 s (1 face) to 9.8 min (14 faces) on 16 vCPUs, summing to 12 min.", "r²SCAN+rVV10 single point, 9 runs: from 9 s (9 atoms, 240 k-points) to 48 s (54 atoms, 20 k-points, cell with vacuum) on 16 vCPUs (AMD EPYC), summing to 3.1 min.", "r²SCAN+rVV10 single point, 5 runs: from 8 s (9 atoms, 75 k-points) to 23 s (27 atoms, 4 k-points, cell with vacuum) on 4 vCPUs (AMD EPYC), summing to 73 s.", "r²SCAN+rVV10 relaxation in a fixed cell, 6 runs (cell with vacuum): from 15 s (27 atoms, 9 k-points, 7 steps) to 83 s (54 atoms, 12 k-points, 8 steps) on 16 vCPUs (AMD EPYC), summing to 4.0 min.", "r²SCAN+rVV10 single point with band energies, 3 runs (cell with vacuum): from 32 s (45 atoms, 9 k-points, bands at 20 k-points) to 98 s (54 atoms, 20 k-points, bands at 20 k-points) on 16 vCPUs (AMD EPYC), summing to 2.7 min.", "r²SCAN+rVV10 single point with band energies, 2 runs (9 atoms, bands at 1 k-point): 8 s (45 k-points) and 13 s (112 k-points) on 4 vCPUs (AMD EPYC).", "HSE06 single point with band energies (9 atoms, 112 k-points, bands at 5 k-points): 17 s on 16 vCPUs (AMD EPYC).", "HSE06 single point, 3 runs (cell with vacuum): from 15 s (27 atoms, 4 k-points) to 75 s (36 atoms, 6 k-points) on 16 vCPUs (AMD EPYC), summing to 2.0 min.", "Together these used 6.5 vCPU-hours.", "These runs were for 3 cuts of its faces together."]}}